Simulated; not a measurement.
{"formula": "Li2CuI4", "space_group": "P-42m", "property": "magnetic ground state among collinear orders", "method": {"name": "r²SCAN+rVV10", "program": "dft", "known_error": "On insulators without a U in our tests, it told rightly whether a magnet has a net moment or is an antiferromagnet in 124 of 135, missed measured ordered moments by 0.4 μB on average, and gave an order to 9 of 22 that really have none. Its competing phases and elements may have used any of our builds. Put on one zero, their energies agreed within 0.13 meV per atom in nine of ten, but about one magnetic run in fifty ended in another state."}, "notes": ["The moments are spins alone, and a site's is that within a sphere whose radius is about 0.4 of its atom's shortest bond.", "The values with spin–orbit coupling rest on a further run, with no atom moved and the spins started along c. All the others leave it out.", "r²SCAN binds monovalent Cu in halides too weakly against divalent Cu and the metal, by 0.3 to 0.5 eV for each Cu atom in our tests against measurement. So it makes the real CuCl, CuBr and CuI unstable, and halides with less Cu too stable.", "The ground state's two gaps alone don't show whether spin–orbit coupling has inverted the bands.", "Without a U, the gap in r²SCAN+rVV10 of a compound with moments on an open d shell can be several times too narrow.", "With spin–orbit coupling a gap in r²SCAN+rVV10 is usually too narrow, unless the bands are inverted, so it needn't be nearer the real one than the gap without."], "caution": "Some of these results are doubtful; see the notes after them.", "values": {"magnetic_order": "antiferromagnetic", "kind_of_order_is_decided_in_this_method": true, "net_moment_μB_per_formula_unit": 0.0, "site_moments_μB": {"Cu": [0.39, -0.39], "I": [0.07, -0.07]}, "with_spin_orbit": {"sizes_of_spin_moments_μB": {"Cu": 0.36}}, "without_it_on_the_same_k_points": {"sizes_of_spin_moments_μB": {"Cu": 0.39}}, "list_of_orders": [{"order": "the ground state's order (spins opposed in all of the Cu–Cu pairs at 4.61 Å and none at 7.14 Å)", "energy_meV_per_magnetic_atom": -16.6}, {"order": "spins opposed in all of the Cu–Cu pairs at 4.61 Å and half at 7.14 Å", "energy_meV_per_magnetic_atom": -12.4}, {"order": "spins opposed in none of the Cu–Cu pairs at 4.61 Å and all at 7.14 Å", "energy_meV_per_magnetic_atom": -11.9}, {"order": "spins opposed in all of the Cu–Cu pairs at 4.61 Å and all at 7.14 Å", "energy_meV_per_magnetic_atom": -7.3}, {"order": "parallel spins", "energy_meV_per_magnetic_atom": 0}]}, "structure": {"cell": {"a": 7.163, "c": 4.535}, "sites": [["Li", "2e", 0.5, 0, 0], ["Cu", "1a", 0, 0, 0], ["I", "4n", 0.2348, 0.2348, 0.2337]], "relaxed_in": "r²SCAN+rVV10", "starting_structure": "a calculated one from the Alexandria database"}, "ground_state": {"method": "r²SCAN+rVV10", "program": "dft", "energy_above_hull_meV_per_atom": 85}, "notes_on_the_results": {"notes": ["By their coarse meshes of k-points, the list's energies can be several meV off.", "The crystal's relaxation moved far from the starting structure.", "Spins are opposed in all of the Cu–Cu pairs at 4.54 Å. The spins form alternating (001) layers, 4.5 Å apart.", "This is the lowest state found from seven collinear starts. The list's distances and energies, per Cu, are from rougher runs with fewer k-points, on the structure relaxed from parallel spins. With the two compared states relaxed and with the full k-points, this state lies 18.1 meV per Cu below parallel spins. The list leaves out further states, from −6.0 up. In the list, the state at 0 is a metal."]}}